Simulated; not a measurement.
{"formula": "C6H4CuN4O2", "space_group": "P2_12_12_1", "property": "effective masses", "method": {"name": "r²SCAN+rVV10 without spin–orbit coupling or phonons, as the bare bands' conductivity masses, averaged over each edge's carriers at 300 K", "program": "The DFT code and BoltzTraP2 26.3.1"}, "notes": ["A carrier's mass is the harmonic mean over directions.", "The distance to the next band is the least at one k-point, among the states within 0.1 eV of the edge.", "A density-of-states mass is that of one band with both spins which would hold as many carriers.", "The moments are held in their order, which a real crystal may have lost at 300 K. Another order, even of nearly the same energy, can halve or double a heavy mass.", "Values are capped at 50 mₑ. A heavier mass is only rough, and the interpolation's noise can make it far too light.", "The remaining notes are on the crystal's structure and ground state.", "r²SCAN makes azides too stable beside N₂. So an azide can seem stable though the real one would release energy by giving off N₂.", "Without a U, the gap in r²SCAN+rVV10 of a compound with moments on an open d shell can be several times too narrow.", "r²SCAN+rVV10 can choose the wrong magnetic order, or give one to a crystal that really has none."], "caution": "Some of these results are doubtful; see the notes after them.", "values": {"electron_mass_mₑ": "over 50", "electron_masses_by_direction_mₑ": {"along c": 33, "along b": "over 50", "along a": "over 50"}, "electron_density_of_states_mass_mₑ": 12, "effective_density_of_conduction_states_at_300_K_per_cm3": 1.1e+21, "conduction_bottom_at": "Γ", "distance_to_the_next_conduction_band_of_its_spin_eV": 0.0, "distance_to_the_conduction_bottom_of_the_other_spin_eV": 1.51, "hole_mass_mₑ": 13, "hole_masses_by_direction_mₑ": {"along a": 5.2, "along b": 37, "along c": "over 50"}, "hole_density_of_states_mass_mₑ": 8.5, "effective_density_of_valence_states_at_300_K_per_cm3": 6.2e+20, "valence_top_at": "Γ", "distance_to_the_next_valence_band_of_its_spin_eV": 0.0, "distance_to_the_valence_top_of_the_other_spin_eV": 0.21}, "structure": {"cell": {"a": 6.194, "b": 9.421, "c": 12.386}, "sites": [["Cu", "4a", 0.1851, 0.199, 0.4876], ["C", "4a", 0.0083, 0.5447, 0.489], ["C", "4a", 0.052, 0.6114, 0.702], ["C", "4a", 0.065, 0.6465, 0.8196], ["C", "4a", 0.1061, 0.0189, 0.8354], ["C", "4a", 0.1698, 0.6386, 0.5192], ["C", "4a", 0.1949, 0.6705, 0.6278], ["O", "4a", 0.0945, 0.1111, 0.6229], ["O", "4a", 0.2327, 0.7109, 0.8501], ["N", "4a", 0.1121, 0.6785, 0.0731], ["N", "4a", 0.1326, 0.6703, 0.1697], ["N", "4a", 0.1253, 0.984, 0.9395], ["N", "4a", 0.1549, 0.6596, 0.2611], ["H", "4a", -0.0134, 0.5141, 0.4054], ["H", "4a", 0.2177, 0.9696, 0.7795], ["H", "4a", 0.177, 0.2602, 0.1556], ["H", "4a", 0.2248, 0.3171, 0.9582]], "relaxed_in": "r²SCAN+rVV10", "starting_structure": "a measured one from the Crystallography Open Database"}, "ground_state": {"method": "r²SCAN+rVV10", "program": "dft", "energy_above_hull_meV_per_atom": 315, "magnetic_order": "ferromagnetic", "kind_of_order_is_decided_in_this_method": false}, "notes_on_the_results": {"notes": ["Electrons, whose edge lies at Γ: 32.6 mₑ along c, 71 along b and 72 along a, with a harmonic mean of 51. Their density-of-states mass, that of one band with both spins which would hold as many carriers as all their valleys do, is 12.3 mₑ. At the edge's own wavevector, the next band of its spin lies 0.05 eV higher. Among the states within 0.1 eV of the edge, that vertical distance falls to zero. The other spin's edge lies about 1.51 eV higher.", "Holes, whose edge lies at Γ: 5.21 mₑ along a, 37.0 along b and 51 along c, with a harmonic mean of 12.6. Their density-of-states mass, that of one band with both spins which would hold as many carriers as all their valleys do, is 8.46 mₑ. At the edge's own wavevector, the next band of its spin lies 0.03 eV lower. Among the states within 0.1 eV of the edge, that vertical distance falls to zero. The other spin's edge lies about 0.21 eV lower.", "The gap of these bands, 1.15 eV, is well under HSE06's, 3.06, but HSE06 can overstate the gaps of such compounds, so either may be the nearer.", "The remaining notes are on the crystal's structure and ground state.", "Its volume ends 6% smaller than in the measured structure from which it began.", "The magnetic order is undecided, since the lowest states are too close to rank with confidence."], "on_the_method": {"known_error": "We have no test on magnets or on bands as narrow as its electrons' and holes', whose masses depend strongly on the functional, and whose real carriers often hop as small polarons."}}, "run_times": {"this_property": ["r²SCAN+rVV10 single point with band energies, 5 runs (68 atoms, 48 k-points, spin-polarised): from 29 s (bands at 1 k-point) to 5.3 min (bands at 320 k-points) on 16 vCPUs (AMD EPYC), summing to 13 min.", "BoltzTraP2, band interpolation and Boltzmann transport (68 atoms, 15 bands, 112 irreducible k-points): 4 s on 4 vCPUs (AMD EPYC).", "Together these used 3.4 vCPU-hours."]}}